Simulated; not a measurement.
{"formula": "K2Mo2O7", "space_group": "C2/m", "property": "Bader charges", "method": {"name": "r²SCAN, with Bader's analysis of the density", "program": "our DFT code", "known_error": "In our tests on over 100 crystals, our DFT code's and VASP's mean charges of an element differed by 0.01 e in the median, and by about 0.3 e at most, in perchlorates, where our DFT code's match a calculation with all the electrons."}, "notes": ["Sites are numbered by element in the order of the structure's list, and are given only where an element's atoms differ by 0.05 e or more.", "A Bader charge is not an oxidation state: in a salt it's usually smaller, and in an alloy it also counts how the atoms share the space.", "Our own script averages the atoms' charges, and gives any maximum of the density on a bond between two like atoms of a non-metal or metalloid to those atoms.", "The remaining notes are on the crystal's structure and ground state.", "In a wide-gap oxide of Ti, V, Nb, Ta, Mo or W, the gap in r²SCAN is typically 0 to 15% below the measured edge of absorption, by our tests."], "caution": "The crystal's structure or ground state is in some doubt; see the notes after the results.", "values": {"mean_charges_e": {"K": 0.89, "Mo": 2.71, "O": -1.03}, "charges_of_unlike_sites_e": {"O1": -1.16, "O2": -1.0, "O3": -1.01}, "mean_basin_volumes_Å3": {"K": 20.3, "Mo": 11.7, "O": 20.5}}, "structure": {"cell": {"a": 7.951, "b": 10.371, "c": 5.496, "beta": 101.41}, "sites": [["K", "4g", 0, 0.3056, 0], ["Mo", "4i", 0.2187, 0, 0.4158], ["O", "2c", 0, 0, 0.5], ["O", "4i", 0.374, 0, 0.6866], ["O", "8j", 0.2382, 0.137, 0.2416]], "relaxed_in": "r²SCAN", "starting_structure": "a calculated one from the Alexandria database"}, "ground_state": {"method": "r²SCAN", "program": "our DFT code", "energy_above_hull_meV_per_atom": 32, "magnetic_order": "none"}, "notes_on_the_results": {"notes": ["The basins leave out 7% of the cell, where the density is under 0.001 electrons per bohr³.", "The remaining notes are on the crystal's structure and ground state.", "The crystal lies 32 meV per atom above another structure of this formula, a measured one (COD 1530332) in space group P-1."]}, "run_times": {"this_property": ["Our DFT code, r²SCAN single point with Bader charges (11 atoms, 200 k-points): 31 s on 4 vCPUs (Intel Xeon)."]}}